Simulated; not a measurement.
{"property": "formation energy and charge levels of a defect in a 2D semiconductor or insulator", "host": "monolayer GaTe (GaSe type)", "formula": "GaTe", "defect": "an adatom of H", "symbol": "H_ad", "series": ["Adatoms on monolayer GaTe, with what is put in changing", "Monolayers with H as an adatom, with the host changing"], "method": "Plane-wave PAW DFT in our DFT code, on a free-standing monolayer that repeats only in its plane, with no symmetry and no vibrations. r²SCAN+rVV10 made 93 rough relaxations in a cell of 36 sites at one k-point, from different sites, remade bonds, random moves and net spins, and from the lowest neutral shapes among 120 relaxations in the learned potential PET-MAD and in another. r²SCAN+rVV10 relaxed the lowest few at each charge in the main cell of 144 sites at Γ, and HSE06, which has no dispersion here, relaxed the lowest few of those, and each charge's shape at the next. r²SCAN+rVV10 also tried HSE06's lowest. rev-vdW-DF2 relaxed only r²SCAN+rVV10's lowest, or failing that HSE06's. Each of these three functionals has its own lattice, which is held. Forces were brought under 0.025 eV/Å. The charges from −2 to +2 were tried. The screened hybrid is a single point on HSE06's structure. It is r²SCAN with a share of exact exchange that follows the sheet's calculated screening, from 11% at short range to 100% at long range. Spin–orbit coupling is only in the values that name it, which are single points with any moment along the normal. Each listed charge's lowest state in the main cell was tested by our DFT code's search for lower electronic states. A charged cell is corrected to a lone defect by our own form of the dielectric-slab correction (after Komsa and others, Phys. Rev. X 4, 031044), with r²SCAN+rVV10's static polarisabilities and the far atoms' potentials.", "lab_check_and_known_error": "This kind missed its lab check for levels, sites and ionisation energies, and passed it for the type of doping. The levels were measured by tunnelling in Mo and W dichalcogenides on substrates, while these sheets are free, and are themselves uncertain by 0.1 to 0.35 eV. With spin–orbit shifts added, HSE06's one-electron levels missed 21 measured depths by 0.30 eV on average (14% of the gap, against a mark of 10%), mostly by being shallower, and ordered 87% of clearly different pairs rightly. Its charge transition levels missed 12 by 0.29 eV (15%), the screened hybrid's by 0.27 (14%), and both ordered only 55% rightly. HSE06 had the measured type of doping in 24 of 26 cases, and the site, shape or spin in 10 of 14, some of them measured on thicker crystals, and two hosts' ionisation energies missed by 3% on average. Before doubtful measurements were set aside those were 25 of 29, 10 of 15 and, for three hosts, 6%. No formation energy was checked against a measurement. In r²SCAN+rVV10, and mostly in Mo and W dichalcogenides, a cell about twice as large moved formation energies and levels by 0.02 eV on average (under 1% of the mean energy or gap), though a shallow carrier's can move by 0.2. In that functional VASP repeated 49 formation energies to 0.02 eV on average (0.7% of their mean size), and 99 levels to under 0.01 eV (0.3% of the gap). In 59 cases from across this kind, a search with three times the starts found an HSE06 state that was over 0.1 eV lower (4% of a typical gap) at 10 of 195 charges, by up to 0.85 eV, though at none in a Mo or W dichalcogenide.", "definitions": "A defect counts as named while its guests stay near their sites and no other atom leaves its own by most of a bond. Other defects of the same atoms, such as swaps, weren't searched in full. Charge transition levels are thermodynamic, between the lowest shapes and spins found at each charge, and include the weakly screened energy of charging a sheet in vacuum. Of the band gaps, only the screened hybrid's and G₀W₀'s have that energy too, so a level just beyond another method's edge (a negative depth) can be inside a free sheet's gap. The screened hybrid's depths can be a few tenths of an eV too large, as its gap is mostly wider than G₀W₀'s and lacks spin–orbit coupling. A substrate or a dielectric would narrow the gap, and make donors and acceptors shallower. A carrier spreads over the cell if its mean weight on the outer half of the atoms is over 60% of that on all. A charge that is only such a carrier isn't counted, and a method that doesn't hold a charge has no value for its levels. A defect that is positive at mid-gap acts as a donor, and one that is negative as an acceptor, while a neutral one may still be a deep trap. There two charges are given where a level lies within 0.1 eV, and a neutral defect's spread carrier counts as given up. The screening length is 2π times the in-plane polarisability. One-electron levels are Kohn–Sham eigenvalues above that method's valence band, aligned by the far atoms with no charge correction. They're among the ten bands on either side of the last filled one, less those that spread over the cell. Without spin or spin–orbit coupling each holds two electrons. HSE06's solid reservoirs have r²SCAN+rVV10's cells, which are scaled to its own minimum unless they hold layers, chains or molecules. In a limit that is rich in one of the host's elements, the monolayer sets the other's, and no further compound is considered. A method in which the monolayer is unstable against its elements has no such limits. Heights count from the bent sheet, and nearest atoms are in Å from the defect's middle, with z along the normal. Moments are Hirshfeld's. A small v is a vacancy.", "notes": ["In HSE06 and r²SCAN+rVV10 neutral H_ad is metastable, since the same atoms are lower as another defect, which is described at the end. No barrier between them was calculated, and no other neutral value is of that form.", "At the charge +2, r²SCAN+rVV10 didn't hold a further hole at the defect.", "At the charge -2, r²SCAN+rVV10 didn't hold a further electron at the defect."], "host_values": {"lattice_constants_Å": {"HSE06": [4.091], "r²SCAN+rVV10": [4.064], "rev-vdW-DF2": [4.107]}, "bonds_in_HSE06_Å": {"Ga–Ga": [2.45], "Ga–Te": [2.67]}, "band_gap_eV": {"HSE06": 2.17, "screened hybrid": 2.83, "r²SCAN+rVV10": 1.85, "rev-vdW-DF2": 1.45, "r²SCAN+rVV10 with spin–orbit coupling": 1.71, "G₀W₀ from r²SCAN, on HSE06's structure": 2.87}, "valence_band_from_the_vacuum_eV": {"HSE06": -5.73, "screened hybrid": -6.09, "r²SCAN+rVV10": -5.54, "rev-vdW-DF2": -5.5, "r²SCAN+rVV10 with spin–orbit coupling": -5.41}, "static_screening_length_in_r²SCAN+rVV10_Å": 44.5, "carriers_trapped_by_the_perfect_sheet": {"about": "In the same cells and methods, the sheet with no defect was searched for a pair of holes or of electrons that traps itself, from joined atoms and broken bonds, and in HSE06 for a single carrier, from a few distortions. A positive depth means that they are lower trapped than in the band, and a negative one that the state is metastable. No barrier to trapping was calculated, and none of this was checked against a measurement.", "states": [{"carriers": "a hole", "structure_in_HSE06": "No bond is made or broken. The largest moment is 0.07 μB, on Te.", "transition": "(+1/0)", "above_the_valence_band_eV": {"HSE06": -0.29, "screened hybrid": 0.07}}]}, "formation_energy_eV_per_formula_unit": {"HSE06": -0.93, "r²SCAN+rVV10": -0.72, "rev-vdW-DF2": -0.58}}, "formation_energy_when_neutral_eV": {"caution": "Some of these results are doubtful; see the notes after them.", "from H₂ gas": {"HSE06": 1.85, "r²SCAN+rVV10": 1.78, "rev-vdW-DF2": 1.67}, "notes_on_the_results": {"caution": ["At the charge 0 the same atoms were 0.2 eV lower as another defect, in HSE06, which isn't counted."]}}, "energy_released_as_the_free_neutral_atom_joins_the_sheet_eV": {"HSE06": 0.42, "r²SCAN+rVV10": 0.55, "rev-vdW-DF2": 0.76}, "charge_with_the_Fermi_level_at_mid_gap": {"HSE06": "+1", "screened hybrid": "+1", "r²SCAN+rVV10": "+1", "rev-vdW-DF2": "+1"}, "charges_stable_within_the_gap": {"HSE06": [1, 0, -1], "screened hybrid": [1, 0, -1]}, "charge_transition_levels": [{"transition": "(+1/0)", "caution": "Some of these results are doubtful; see the notes after them.", "from_the_vacuum_eV": {"HSE06": -4.33, "screened hybrid": -4.42, "r²SCAN+rVV10": -4.43, "rev-vdW-DF2": -4.53, "r²SCAN+rVV10 with spin–orbit coupling": -4.43}, "above_the_valence_band_eV": {"HSE06": 1.4, "screened hybrid": 1.67, "r²SCAN+rVV10": 1.1, "rev-vdW-DF2": 0.97, "r²SCAN+rVV10 with spin–orbit coupling": 0.98}, "below_the_conduction_band_eV": {"HSE06": 0.77, "screened hybrid": 1.17, "r²SCAN+rVV10": 0.74, "rev-vdW-DF2": 0.48, "r²SCAN+rVV10 with spin–orbit coupling": 0.73}, "notes_on_the_results": {"caution": ["At the charge 0 the same atoms were 0.2 eV lower as another defect, in HSE06, which isn't counted."]}}, {"transition": "(0/-1)", "caution": "Some of these results are doubtful; see the notes after them.", "from_the_vacuum_eV": {"HSE06": -4.0, "screened hybrid": -3.97, "r²SCAN+rVV10": -4.0, "rev-vdW-DF2": -4.28, "r²SCAN+rVV10 with spin–orbit coupling": -4.0}, "above_the_valence_band_eV": {"HSE06": 1.73, "screened hybrid": 2.11, "r²SCAN+rVV10": 1.54, "rev-vdW-DF2": 1.22, "r²SCAN+rVV10 with spin–orbit coupling": 1.41}, "below_the_conduction_band_eV": {"HSE06": 0.44, "screened hybrid": 0.72, "r²SCAN+rVV10": 0.31, "rev-vdW-DF2": 0.23, "r²SCAN+rVV10 with spin–orbit coupling": 0.3}, "notes_on_the_results": {"caution": ["At the charge 0 the same atoms were 0.2 eV lower as another defect, in HSE06, which isn't counted. At the charge -1 the same atoms were 0.8 eV lower as another defect, in r²SCAN+rVV10's rough search, which isn't counted."]}}], "agreement_of_the_methods": "HSE06, r²SCAN+rVV10 and rev-vdW-DF2 agree on the sign of the formation energy from the elements, and span 0.18 eV, or 10% of the largest. HSE06, screened hybrid, r²SCAN+rVV10 and rev-vdW-DF2 agree on its charge at mid-gap. From the vacuum, the 4 functionals' (+1/0) levels span 0.20 eV, or 9% of HSE06's gap. From the vacuum, the 4 functionals' (0/-1) levels span 0.31 eV, or 14% of HSE06's gap.", "states": [{"charge": 1, "method": "HSE06", "net_spin_μB": 0, "structure": "One H lies 1.21 Å beyond the sheet's outer plane of atoms, in line with a site of Te along the normal, with 1 Te at 1.66 Å.", "Bader_charges_e": ["H -0.15"], "one_electron_levels_in_the_gap_eV": {"HSE06": [], "r²SCAN+rVV10 with spin–orbit coupling": []}, "charge_correction_eV": 0.67, "nearest_atoms": ["H 0.00 0.00 3.63", "Te 0.00 0.00 1.97", "Ga 2.30 1.33 1.16", "Ga -2.30 1.33 1.16", "Ga 0.00 -2.65 1.15"]}, {"charge": 0, "method": "HSE06", "net_spin_μB": 1, "structure": "One H lies 1.16 Å beyond the sheet's outer plane of atoms, leaning from its nearest atom, with 1 Te at 1.74 Å.", "largest_moments_μB": ["Ga 0.29", "Te 0.15", "H 0.14", "Ga 0.08"], "Bader_charges_e": ["H -0.21"], "one_electron_levels_in_the_gap_eV": {"HSE06": ["0.84: up, filled, 48% on Ga, 39% on Te, 13% on H", "1.82: down, empty, 47% on Ga, 42% on Te, 11% on H"], "r²SCAN+rVV10 with spin–orbit coupling": ["0.60: filled", "1.37: empty"]}, "nearest_atoms": ["H 0.00 0.00 3.68", "Te -1.25 0.72 2.70", "Te 2.73 0.81 2.51", "Te 0.66 -2.77 2.51", "Ga 0.67 1.99 1.29", "Ga -1.39 -1.58 1.29", "Ga 2.69 -1.55 1.27"], "next_states_found": [{"higher_by_eV": {"HSE06": 0.37}, "net_spin_μB": 1, "structure": "One H lies 1.19 Å beyond the sheet's outer plane of atoms, in line with a site of Te along the normal, with 1 Te at 1.66 Å."}]}, {"charge": -1, "method": "HSE06", "net_spin_μB": 0, "structure": "One H lies 1.05 Å beyond the sheet's outer plane of atoms, leaning from its nearest atom, with 1 Te at 1.80 Å.", "Bader_charges_e": ["H -0.30"], "one_electron_levels_in_the_gap_eV": {"HSE06": ["0.02: filled, 64% on Te, 35% on Ga", "1.04: filled, 49% on Ga, 38% on Te, 13% on H"], "r²SCAN+rVV10 with spin–orbit coupling": ["0.87 (×2): filled"]}, "charge_correction_eV": 0.65, "nearest_atoms": ["H 0.00 0.00 3.63", "Te -1.42 0.82 2.89", "Te 2.44 0.98 2.58", "Te 0.37 -2.61 2.58", "Ga 0.34 2.14 1.37", "Ga -1.68 -1.36 1.37", "Ga 2.38 -1.37 1.32"], "next_states_found": [{"higher_by_eV": {"HSE06": 0.15}, "net_spin_μB": 0, "structure": "One Ga lies 0.08 Å inwards and 1.23 Å sideways from a site of Ga, with 2 Ga at 2.48 and 2.59 Å and 2 Te at 2.69 and 2.71 Å. From it, that site's other neighbours are 1 Te at 3.82 Å. One H lies 1.31 Å beyond the sheet's outer plane of atoms, leaning from its nearest atom, with 1 Te at 1.68 Å. Of the host's atoms, these have drawn apart: Ga–Te from 2.67 to 3.53 Å. The sheet bends by 0.2 Å across the cell."}]}], "lowest_neutral_shapes_of_the_search": [{"method": "r²SCAN+rVV10, roughly, in the small cell", "above_the_lowest_eV": 0.0, "net_spin_μB": 1, "structure": "One H lies 1.17 Å beyond the sheet's outer plane of atoms, leaning from its nearest atom, with 1 Te at 1.78 Å."}, {"method": "r²SCAN+rVV10, roughly, in the small cell", "above_the_lowest_eV": 0.27, "net_spin_μB": 1, "structure": "One H lies 1.23 Å beyond the sheet's outer plane of atoms, in line with a site of Te along the normal, with 1 Te at 1.67 Å."}, {"method": "r²SCAN+rVV10, roughly, in the small cell", "above_the_lowest_eV": 0.28, "net_spin_μB": 1, "structure": "One Ga lies 0.32 Å inwards and 1.08 Å sideways from a site of Ga, with 1 Ga at 2.42 Å and 2 Te at 2.67 Å. From it, that site's other neighbours are 1 Te at 3.61 Å. One H lies 1.19 Å beyond the sheet's outer plane of atoms, leaning from its nearest atom, with 1 Te at 1.68 Å."}], "the_same_neutral_atoms_as_another_defect": {"lower_by_eV": {"HSE06": 0.22, "r²SCAN+rVV10": 0.28}, "method": "HSE06", "net_spin_μB": 1, "structure": "One H lies 0.12 Å from the sheet's middle plane, leaning from its nearest atom, with 1 Ga at 1.71 Å."}, "run_times": ["r²SCAN+rVV10 single point in our DFT code (36 atoms): 15 s on 4 vCPUs (AMD EPYC).", "r²SCAN+rVV10 rough relaxations of the search, up to eight in turn, in our DFT code, 17 runs (37 atoms): 43 to 2,218 s each on 4 vCPUs (AMD EPYC, Intel Xeon).", "relaxations with a learned potential, and not DFT (37 atoms): 10 s on one shared H100.", "relaxations with the learned potential PET-MAD, and not DFT (37 atoms): 110 s on 16 vCPUs (AMD EPYC).", "r²SCAN+rVV10 single point in our DFT code, 4 runs (144 to 145 atoms): 92 to 153 s each on 16 vCPUs (AMD EPYC, Intel Xeon).", "r²SCAN+rVV10 relaxation in our DFT code, in which at least one calculation stopped for want of memory, 10 runs (145 atoms): 98 to 755 s each on 16 vCPUs (AMD EPYC, Intel Xeon).", "r²SCAN+rVV10 relaxation in our DFT code, 5 runs (145 atoms): 160 to 442 s each on 60 vCPUs (AMD EPYC, Intel Xeon).", "r²SCAN+rVV10 relaxation in our DFT code, 4 runs (145 atoms): 224 to 422 s each on 16 vCPUs (AMD EPYC, Intel Xeon).", "r²SCAN+rVV10 relaxation in our DFT code, 5 runs (145 atoms): 18 to 24 s each on one H200.", "HSE06 single point in our DFT code (144 atoms): 22 s on one H200.", "HSE06 relaxation in our DFT code, 3 runs (145 atoms): 792 to 1,005 s each on 16 vCPUs (Intel Xeon).", "HSE06 relaxation in our DFT code, in which at least one calculation stopped for want of memory (145 atoms): 1,498 s on 16 vCPUs (Intel Xeon).", "HSE06 relaxation in our DFT code, 8 runs (145 atoms): 21 to 40 s each on one H200.", "r²SCAN+rVV10 search for a lower electronic state in our DFT code, in which at least one calculation stopped for want of memory, 4 runs (145 atoms): 91 to 334 s each on 16 vCPUs (AMD EPYC, Intel Xeon).", "r²SCAN+rVV10 search for a lower electronic state in our DFT code (145 atoms): 192 s on 60 vCPUs (AMD EPYC).", "HSE06 search for a lower electronic state in our DFT code, 4 runs (145 atoms): 67 to 90 s each on one H200.", "r²SCAN+rVV10 search for a lower electronic state in our DFT code, 3 runs (145 atoms): 19 to 24 s each on one H200.", "screened hybrid single point in our DFT code (144 atoms): 80 s on one H200.", "screened hybrid single point with a search for a lower electronic state in our DFT code, 3 runs (145 atoms): 101 to 244 s each on one H200.", "rev-vdW-DF2 single point in our DFT code (144 atoms): 76 s on 16 vCPUs (AMD EPYC).", "rev-vdW-DF2 relaxation with a search for a lower electronic state in our DFT code, 3 runs (145 atoms): 291 to 1,050 s each on 16 vCPUs (Intel Xeon).", "r²SCAN+rVV10 spin–orbit single point in our DFT code (144 atoms): 25 s on one H200.", "r²SCAN+rVV10 spin–orbit single point with a search for a lower electronic state in our DFT code, 3 runs (145 atoms): 20 to 60 s each on one H200.", "r²SCAN+rVV10 single point in our DFT code, in which at least one calculation stopped for want of memory (145 atoms): 334 s on 16 vCPUs (Intel Xeon).", "r²SCAN+rVV10 single point in our DFT code (145 atoms): 14 s on one H200."]}